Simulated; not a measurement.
{"formula": "GaTi4Se4S4", "space_group": "F-43m", "property": "band gap", "method": {"name": "HSE06, without phonons or spin–orbit coupling", "program": "dft", "known_error": "In our tests on 44 magnetic insulators of 3d metals, HSE06 missed the measured gap, mostly an edge of absorption, by 0.7 eV on average, and was usually too wide."}, "notes": ["Whether the gap is direct is judged in the zone of the magnetic cell, which is twice as large as the crystal's primitive cell and folds its bands.", "HSE06 can hold up moments and open a false gap in a compound that is really a metal, as many with one d electron or a mixed valence are.", "The remaining notes are on the crystal's structure and ground state.", "r²SCAN can choose the wrong magnetic order, or give one to a crystal that really has none."], "caution": "Some of these results are doubtful; see the notes after them.", "structure": {"cell": {"a": 10.363}, "sites": [["Ga", "4a", 0, 0, 0], ["Ti", "16e", 0.3925, 0.3925, 0.3925], ["Se", "16e", 0.134, 0.134, 0.134], ["S", "16e", 0.6208, 0.6208, 0.6208]], "relaxed_in": "r²SCAN", "starting_structure": "a calculated one, made by putting other elements into a structure from the Materials Project or the Crystallography Open Database and relaxing it with the learned potential PET-OMat"}, "values": {"band_gap_eV": 0.93, "gap_type": "indirect", "least_direct_gap_eV": 1.2, "sizes_of_the_largest_moments_within_atomic_spheres_μB": {"Ti": 0.59}}, "ground_state": {"method": "r²SCAN", "program": "dft", "energy_above_hull_meV_per_atom": 11, "band_gap_eV": 0.08, "magnetic_order": "antiferromagnetic"}, "notes_on_the_results": {"notes": ["HSE06's state is the lower of two that were found with the d or f orbitals filled differently, by 15 meV per atom.", "The remaining notes are on the crystal's structure and ground state.", "Calculated moments can open a gap as narrow as this crystal's in one that is really a metal, as r²SCAN's do in TaSe₂, though a real gap may also be wider."]}, "run_times": {"this_property": ["HSE06 single point with band energies, 3 runs (26 atoms, 18 k-points, spin-polarised): from 55 s (bands at 4 k-points) to 2.5 min (bands at 13 k-points) on 32 vCPUs (AMD EPYC), summing to 5.0 min.", "PBEsol+U single point (26 atoms, 4 k-points, spin-polarised): 13 s on 4 vCPUs (AMD EPYC).", "PBEsol+U search for the lowest filling of the orbitals (26 atoms, 4 k-points, spin-polarised, light settings): 7.8 min on 4 vCPUs (AMD EPYC).", "PBEsol+U single point (26 atoms, 4 k-points, spin-polarised): 15 s on 4 vCPUs (AMD EPYC).", "Together these used 3.2 vCPU-hours."]}}